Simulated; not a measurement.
{"film": "amorphous In–Ga–Zn oxide (In:Ga:Zn = 1:1:2)", "defect": "one H in an oxygen vacancy", "method": "Plane-wave PAW DFT in VASP 6.6.1, with the potentials In_d, Ga_d_GW, Zn, O and H, at 450 eV, in a periodic amorphous cell of about 72 metal atoms, made self-consistent at the one k-point (¼, ¼, ¼). Each run begins with a rough one in PBEsol, which in a charged cell gives a BRMIX warning, as it starts from neutral atoms. Every run is a single point at a structure that r²SCAN relaxed in our DFT code, in a cell that a learned potential had quenched. A defect's structure is a minimum from a search about one site. It needn't be the lowest there, nor its charge the stable one. The cell has one defect for about 100 O, and a uniform background cancels any charge. Its O are matched to the perfect film's by the least movement, which also names any vacant site, and a distance from the defect is from the nearest of that site and its H. r²SCAN and LAK are meta-GGAs, and HSE06 is a screened hybrid. A hyperfine coupling, as ESR or ENDOR sees it, is between the cell's one unpaired electron and a nucleus, with the atoms at rest, scalar relativity and no spin–orbit coupling. It has an isotropic (Fermi contact) part and a dipolar one, and its principal values include both. The core's polarisation is included for O, and left out for the metals. The nuclear g-factors are 5.586 for ¹H, −0.758 for ¹⁷O, 1.231 for ¹¹⁵In, 1.344 for ⁶⁹Ga and 0.350 for ⁶⁷Zn, from PySCF's table. An atom's spin is that within its own sphere, so the atoms' spins add up to less than one, and H's small sphere holds only about 37% of a neutral H atom's. The spread is the share of the atoms over which the spin lies, by the participation ratio of their spins' sizes. The pattern's standard deviation is that in field of all the ESR lines together, resolved splittings included, from the couplings of all the cell's In, Ga and H, taken as those isotopes, over all directions, at a g of 2 and in a much greater field. It isn't one line's width, and where one nucleus gives most of it, ESR may see separate lines. In, Ga and Zn count as bonded to O within 2.65, 2.35 and 2.5 Å, and to H within 2.45, 2.2 and 2.25, and H to O within 1.3. Sites with no such form, which can be most of them, give no value. Two sites that lead to one form count once, and a quantity is over those that have it in all its methods.", "film's_making": "The film is modelled by 8 cubic, periodic and stoichiometric cells of 162 atoms, with no surface and no hydrogen of their own. A learned potential cooled each from a melt, at 30 K/ps from 1,900 to 700 K, at no pressure. Most compositions were cooled more slowly, but those like this one then tend to crystallise. r²SCAN relaxed the cells to zero pressure, though a cube keeps a shear stress of about 1 GPa, and aged them: it put a vacancy (neutral, and +2) or a proton at each O, or a hydride beside each metal atom, relaxed, undid that and relaxed again, and kept any form that was over 0.04 eV lower with no O–O or metal–metal bond. A wider search can still find lower ones. A sputtered or ALD film isn't made so, and its structure may differ.", "known_errors": "Such a form is almost never the stable one, and many sites have none. Of about 2,100, 99% lay over the mean of the two neighbouring charges in HSE06, and a neutral H atom by 1.7 to 3.2 eV. In eight small radicals in r²SCAN, each element's largest principal values were on average within 3% of those of PySCF with all electrons. In another, whose spin lies in a p orbital of O, r²SCAN's isotropic part there was 50% too large, and HSE06's 4%. At a Zn with spin in its d shell, the core's term that is left out can exceed the isotropic coupling. In six defects' cells in r²SCAN, four k-points moved the largest isotropic coupling by at most 3%, though in three the gap closed, so a larger cell, which wasn't tried, might not hold the electron so. LAK's and HSE06's values are at r²SCAN's structure, and would differ at their own. No second code has repeated a film.", "lab_check": "Against the largest principal values at ten nuclei, of interstitial Zn in ZnSe, H in CaF₂, muonium in MgO and the radicals ZnH, GaO and InO, HSE06's median miss was 5%, with eight within 30%, which passes our bars of 15% and three quarters. r²SCAN's was 5%, and LAK's 6%. But the only Ga and In among them, in GaO and InO, were 46 and 68% too small in HSE06, 30 and 44% in r²SCAN, and 10 and 12% in LAK. We found no measured coupling of a vacancy, or in a film.", "summary_of": "Hyperfine couplings", "density_g/cm³": 5.67, "cells": 8, "the standard deviation of the whole ESR pattern at charge 0 (with one electron trapped on metals), in mT": {"values": 22, "how_many_of_those_are_of_a_form_that": {"lies over another that a wider search found at its site": 6, "is shallow in r²SCAN, and may ionise in a larger cell": 11, "is a separate and much higher structure": 4}, "mean": {"r²SCAN": 276.7, "LAK": 286.4, "HSE06": 297.5}, "standard_deviation": {"r²SCAN": 201.5, "LAK": 216.8, "HSE06": 217.4}, "least": {"r²SCAN": 24.1, "LAK": 16.0, "HSE06": 19.4}, "most": {"r²SCAN": 600.1, "LAK": 640.2, "HSE06": 663.7}}, "¹H's isotropic coupling at an H that isn't a hydroxyl's at charge 0 (with one electron trapped on metals), in MHz": {"values": 22, "how_many_of_those_are_of_a_form_that": {"lies over another that a wider search found at its site": 6, "is shallow in r²SCAN, and may ionise in a larger cell": 11, "is a separate and much higher structure": 4}, "mean": {"r²SCAN": 44, "LAK": 39, "HSE06": 38}, "standard_deviation": {"r²SCAN": 52, "LAK": 47, "HSE06": 50}, "least": {"r²SCAN": 4, "LAK": 1, "HSE06": 3}, "mean_by_the_atom's_neighbours,_or_for_a_hydroxyl's_H_by_its_O's": {"GaZn (4 values)": {"r²SCAN": 32, "LAK": 29, "HSE06": 27}, "InZn (3 values)": {"r²SCAN": 61, "LAK": 59, "HSE06": 53}, "Zn2 (4 values)": {"r²SCAN": 25, "LAK": 23, "HSE06": 20}}}, "¹¹⁵In's isotropic coupling at the metal with the most spin at charge 0 (with one electron trapped on metals), in MHz": {"values": 12, "how_many_of_those_are_of_a_form_that": {"lies over another that a wider search found at its site": 4, "is shallow in r²SCAN, and may ionise in a larger cell": 7}, "mean": {"r²SCAN": 4103, "LAK": 4304, "HSE06": 4431}, "standard_deviation": {"r²SCAN": 1411, "LAK": 1545, "HSE06": 1482}, "least": {"r²SCAN": 1971, "LAK": 1980, "HSE06": 2199}, "most": {"r²SCAN": 5841, "LAK": 6236, "HSE06": 6465}}, "⁶⁹Ga's isotropic coupling at the metal with the most spin at charge 0 (with one electron trapped on metals), in MHz": {"values": 7, "how_many_of_those_are_of_a_form_that": {"is a separate and much higher structure": 4, "is shallow in r²SCAN, and may ionise in a larger cell": 1, "lies over another that a wider search found at its site": 1}, "standard_deviation": {"r²SCAN": 1132, "LAK": 1245, "HSE06": 1219}, "least": {"r²SCAN": 811, "LAK": 813, "HSE06": 827}, "most": {"r²SCAN": 3445, "LAK": 3771, "HSE06": 3760}}}